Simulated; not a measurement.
{"formula": "LiFeWO4Cl", "space_group": "P2_1/m", "property": "altermagnetism and spin splitting", "method": {"name": "r²SCAN+U (U = 2.5 eV on Fe and 3 eV on W)", "program": "dft", "known_error": "Its classing of a given order agreed with a second analysis for all 137 antiferromagnets in our tests, so it is as sure as the calculated order and structure."}, "notes": ["The values leave out spin–orbit coupling.", "The remaining notes are on the crystal's structure and ground state.", "In our tests on oxides, the gap in r²SCAN with a U missed measured ones by 0.5 eV on average, and was about as often too wide as too narrow.", "r²SCAN+U can choose the wrong magnetic order, or give one to a crystal that really has none."], "structure": {"cell": {"a": 5.069, "b": 6.894, "c": 7.125, "beta": 91.98}, "sites": [["Li", "2a", 0, 0, 0], ["Fe", "2e", 0.3154, 0.25, 0.2509], ["W", "2e", 0.4999, 0.25, 0.7635], ["O", "2e", 0.2446, 0.25, 0.9312], ["O", "2e", 0.3515, 0.25, 0.538], ["O", "4f", 0.2963, 0.5393, 0.2053], ["Cl", "2e", 0.8088, 0.25, 0.2245]], "relaxed_in": "r²SCAN+U (U = 2.5 eV on Fe and 3 eV on W)", "starting_structure": "a calculated one from the Materials Project"}, "values": {"is_altermagnet": false, "largest_spin_moment_within_a_sphere_μB": 3.4}, "ground_state": {"method": "r²SCAN+U", "program": "dft", "energy_above_hull_meV_per_atom": 26, "magnetic_order": "antiferromagnetic"}, "notes_on_the_results": {"notes": ["In the calculated order, spins are opposed in all of the Fe–Fe pairs at 5.07 Å and in all at 5.25 Å. The real crystal's pattern can be another.", "It isn't an altermagnet, since a translation takes one spin's atoms to the other's, which makes the two spins' bands the same at every k-point. None of the orders that were searched is one."]}}